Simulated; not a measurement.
{"formula": "Cu3Te2", "space_group": "P2_1/m", "property": "plasma frequency and Fermi velocity", "method": {"name": "r²SCAN", "program": "The DFT code and BoltzTraP2 26.3.1", "known_error": "In our tests on 28 metals, its plasma frequencies missed the measured ones by 13% in the median and were mostly too high, most of all in the magnets Fe and FeSn, at 1.7 and 2.6 times the measured."}, "notes": ["BoltzTraP2 interpolated the bands from 280 irreducible k-points. The sums over the Fermi surface are at 300 K, without spin–orbit coupling. The plasma frequency is Drude's, unscreened. All electrons are taken to have one mean free path λ, which isn't calculated. Correlations that make electrons heavier are left out."], "values": {"plasma_frequency_eV": 3.41, "rms_fermi_velocity_1e5_m_per_s": 4.81, "resistivity_times_mean_free_path_1e-16_ohm_m2": 22.4, "lowest_plasma_frequency_eV": 2.15, "highest_plasma_frequency_eV": 3.99, "resistivity_times_mean_free_path_along_best_axis_1e-16_ohm_m2": 17.2, "resistivity_times_mean_free_path_along_worst_axis_1e-16_ohm_m2": 45.1}, "structure": {"cell": {"a": 6.288, "b": 3.999, "c": 7.894, "beta": 90.19}, "sites": [["Cu", "2e", 0.0053, 0.25, 0.1302], ["Cu", "2e", 0.7287, 0.25, 0.3676], ["Cu", "2e", 0.994, 0.25, 0.6218], ["Te", "2e", 0.2707, 0.25, 0.879], ["Te", "2e", 0.2875, 0.25, 0.3739]], "relaxed_in": "r²SCAN", "starting_structure": "a calculated one from the Alexandria database"}, "ground_state": {"method": "r²SCAN", "program": "dft", "energy_above_hull_meV_per_atom": 24, "magnetic_order": "none"}, "notes_on_the_results": {"notes": ["The plasma frequency is 3.99 eV along c, 3.78 along b and 2.15 along a, with a root mean square of 3.41. On their own k-mesh, these sums have 0.38 states per eV and atom at the Fermi level.", "The resistivity times λ is 17.2 × 10⁻¹⁶ Ω m² along b, 18.6 along c and 45.1 along a, with a harmonic mean of 22.4.", "The remaining notes are on the crystal's structure and ground state.", "Another structure of this formula, one built by analogy with a form of Cu₃Se₂, in space group P-42_1m, lies 12 meV per atom below the crystal."]}, "run_times": {"this_property": ["r²SCAN single point with band energies, 3 runs (10 atoms, 240 k-points): from 11 s (bands at 112 k-points) to 20 s (bands at 320 k-points) on 16 vCPUs (AMD EPYC), summing to 45 s.", "BoltzTraP2, band interpolation and Boltzmann transport, 2 runs (10 atoms): 3 s (4 bands, 112 irreducible k-points) and 3 s (5 bands, 280 irreducible k-points) on 4 vCPUs (Intel Xeon).", "Together these used 12 vCPU-minutes."]}}